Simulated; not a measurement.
{"material": "amorphous SiO₂/largely crystalline HfO₂ with an oxide layer of 75% B and 25% Ba", "family": "dipole layers between amorphous silica and largely crystalline hafnia", "design": {"dopant": "B", "codopant": "Ba", "share": 25}, "added_cations_1e14_per_cm2": {"B": 5.44, "Ba": 1.81}, "method": "Learned potentials made this structure. NEP89 quenched the two films, and PET-MAD relaxed them, and then, with every mass set to 25 u, melted the middle of the stack at 5000 K, held it at 3200 K for 4.5 ps, cooled it to 1400 K in 9 ps and then to 100 K, and relaxed it. r²SCAN at 500 eV (PAW, Γ point, dipole correction) then relaxed it for up to 12 steps, towards 0.12 eV/Å. Atoms tagged 0 stayed where the potentials put them, and those tagged 2 moved as one body. The undoped stacks' and crystalline oxides' values were calculated beforehand in the DFT code, with the same PAW files. A threshold shift is the vacuum step of a blank, which is the same stack with a layer of HfO₂, less this stack's.", "check_against_measurements": "This method missed its check: for six elements, differences between mean shifts were 0.32 V off, where 0.25 was allowed and predicting no change gives 0.44. That supports a large change's direction, and not its size. The other quantities are unchecked. No measured shift was compared for B. No measured shift was compared for Ba.", "limits": "There is no silicon channel, gate metal or fixed charge, and the layer was put at the interface by hand. The potentials have no explicit long-range electrostatics. PET-MAD's energies favour large dipoles more than r²SCAN's do, so it probably exaggerates differences between layers. The slab's free faces can set its gap. The melt's height is fixed by an assumed volume for each oxide, which the added thickness mostly repeats.", "note": "This is one small glass. Its step scatters from glass to glass by 0.6 to 1.2 V, depending on the layer, so only the mean of many is a prediction. A state's shares are as the DFT code divides it among the atoms, and another division would give other shares.", "zero_of_the_shifts": "The blank only adds HfO₂ to HfO₂, which should shift nothing, yet its vacuum step lies 0.26 ± 0.05 V from that of the stack with no layer, for an unknown cause. So the zero of these shifts is unsure by about that much, and those from the blank were mostly more negative than the measured ones.", "threshold_shift_of_all_cells_V": {"mean": -0.662, "standard_error": 0.083, "cells": 128, "mean_from_the_stack_with_no_layer": -0.397}, "r2SCAN": {"vacuum_step_hafnia_less_silica_eV": -1.025, "slab_gap_eV": 3.666, "highest_filled_state_shares": {"O": 0.94, "Si": 0.0, "Hf": 0.02, "B": 0.03, "Ba": 0.0}, "lowest_empty_state_shares": {"O": 0.41, "Si": 0.0, "Hf": 0.59, "B": 0.0, "Ba": 0.0}, "threshold_shift_V": -0.974, "largest_force_left_eV_per_angstrom": 0.826, "dopants": {"B": {"effective_coordination_number": 2.95, "oxygen_bond_angstrom": 1.374, "share_of_its_oxygens_on_Si": 0.12, "share_of_its_oxygens_on_Hf": 0.75}, "Ba": {"effective_coordination_number": 4.24, "oxygen_bond_angstrom": 2.675, "share_of_its_oxygens_on_Si": 0.56, "share_of_its_oxygens_on_Hf": 0.44}}, "Si_O_Si_bridges": 44, "oxygens_on_one_Si": 8, "O_O_bonds": 0}, "HSE06_on_that_structure": {"vacuum_step_hafnia_less_silica_eV": -1.136, "slab_gap_eV": 4.776}, "structure_from_the_learned_potentials": {"cell_angstrom": [10.5, 10.5, 29.0], "elements": "O O O O Si O O Si O O O Si O O Si O O Si O O O O O O O O O O Si O Si O Si O O Si O Si O O O O Si O Si O O Si O O Si Si Si O O Si O O O O O Si Si O Si Si O Si Si Si O O O O O O O O O O O Hf Hf O Hf Hf O O O O O O O O O O O O O Hf O Hf O Hf O O O Hf O O O O Hf O O O O O Hf O Hf O Hf Hf Hf Hf Hf Hf Hf Hf O O O Hf Hf O O Hf O O O Hf O Hf O B O O B O Ba O B O O B B O O O O B Ba", "tags": "1011110101001111001100110100100110001000100101010101011100000001010010011121111122212121112221212222221212111222111122121121111121221222222211121111111111111111111", "positions_angstrom": [[1.082, 2.072, 9.762], [8.316, 8.392, 5.482], [4.9, 2.075, 12.71], [2.883, 6.763, 16.248], [2.636, 3.494, 11.838], [1.212, 4.129, 11.314], [6.318, 6.711, 5.304], [4.565, 1.758, 11.163], [1.421, 1.264, 5.558], [5.89, 1.136, 10.357], [6.534, 1.057, 5.983], [5.37, 5.598, 5.996], [3.658, 0.493, 10.528], [4.206, 6.209, 10.058], [1.223, 9.139, 11.133], [2.165, 2.119, 12.609], [9.181, 1.003, 5.624], [1.27, 0.757, 8.855], [5.007, 8.851, 10.097], [10.18, 2.037, 11.984], [0.269, 9.429, 5.758], [5.67, 9.144, 5.79], [10.498, 8.1, 11.276], [3.124, 7.648, 8.542], [2.613, 5.385, 7.599], [8.236, 7.17, 12.238], [7.86, 4.992, 8.16], [8.038, 2.604, 7.34], [4.664, 3.415, 13.694], [3.978, 0.631, 5.759], [2.709, 4.539, 6.214], [9.22, 6.244, 9.993], [3.702, 7.858, 10.03], [3.137, 3.019, 6.512], [5.168, 0.045, 8.056], [8.206, 8.943, 8.383], [1.129, 9.907, 9.707], [0.126, 0.5, 6.141], [1.202, 4.577, 5.622], [2.591, 0.856, 7.928], [3.98, 8.621, 14.671], [9.595, 8.329, 7.804], [6.825, 8.054, 6.065], [3.503, 4.364, 12.871], [2.78, 1.459, 6.427], [3.694, 3.061, 10.654], [8.992, 4.563, 5.82], [8.985, 7.579, 10.901], [10.44, 6.802, 5.83], [7.07, 1.617, 15.263], [10.389, 5.257, 6.303], [2.569, 7.775, 15.018], [3.793, 6.082, 8.439], [1.898, 7.052, 13.793], [9.443, 3.662, 9.973], [0.823, 1.235, 12.863], [3.939, 5.173, 5.327], [8.042, 10.459, 7.817], [7.034, 8.044, 7.694], [0.086, 0.824, 7.754], [4.993, 6.322, 7.396], [9.786, 8.22, 6.189], [7.77, 4.099, 6.81], [8.234, 8.737, 9.982], [9.235, 4.966, 9.029], [4.966, 10.438, 9.655], [6.305, 4.276, 6.152], [5.329, 0.082, 6.433], [0.169, 2.965, 10.736], [7.97, 1.132, 6.705], [10.423, 5.112, 7.937], [2.627, 8.292, 11.143], [1.54, 8.899, 15.651], [4.548, 0.215, 20.074], [5.757, 7.06, 23.642], [9.989, 8.26, 18.938], [4.654, 3.434, 19.986], [1.876, 3.51, 16.245], [5.299, 5.923, 17.724], [7.842, 3.766, 16.954], [8.52, 1.808, 21.88], [1.8, 8.805, 23.268], [4.386, 0.056, 22.169], [6.975, 8.502, 18.22], [9.634, 3.558, 22.169], [5.8, 5.098, 19.554], [5.798, 5.303, 21.686], [7.263, 3.674, 19.732], [7.582, 5.954, 18.812], [2.1, 7.536, 19.262], [8.199, 7.054, 23.694], [2.947, 0.056, 23.693], [3.271, 5.306, 21.881], [3.836, 2.967, 15.0], [0.506, 7.058, 23.64], [9.897, 3.439, 20.084], [5.757, 3.556, 23.644], [0.55, 8.804, 21.683], [2.948, 3.556, 23.696], [1.799, 5.306, 23.268], [8.199, 0.055, 23.692], [7.052, 8.805, 23.27], [9.898, 10.462, 20.029], [1.8, 1.804, 23.268], [7.23, 10.302, 19.83], [0.548, 5.306, 21.682], [5.619, 1.46, 18.097], [1.164, 9.134, 19.774], [4.815, 7.032, 20.015], [3.27, 1.807, 21.88], [8.522, 8.805, 21.879], [8.519, 5.307, 21.878], [8.559, 9.811, 18.335], [8.494, 1.6, 18.477], [10.366, 0.472, 17.305], [2.948, 0.88, 16.874], [8.198, 3.557, 23.696], [5.798, 1.798, 21.686], [3.585, 7.065, 18.04], [0.547, 1.797, 21.684], [1.364, 0.261, 16.006], [9.001, 7.743, 16.962], [7.05, 1.804, 23.27], [7.046, 6.872, 16.965], [5.559, 9.03, 19.545], [8.903, 4.411, 18.646], [0.153, 1.731, 19.293], [8.734, 1.946, 16.347], [4.385, 3.557, 22.172], [6.608, 1.749, 19.689], [2.948, 7.055, 23.694], [5.798, 8.804, 21.686], [10.131, 5.956, 18.161], [9.636, 0.057, 22.167], [7.051, 5.306, 23.27], [3.27, 8.806, 21.879], [0.507, 3.558, 23.638], [4.386, 7.058, 22.17], [5.758, 0.057, 23.642], [0.507, 0.056, 23.64], [7.957, 5.683, 15.526], [3.67, 1.716, 18.528], [1.887, 0.43, 19.371], [9.636, 7.056, 22.167], [5.926, 4.327, 13.85], [9.758, 7.236, 17.978], [1.106, 10.228, 12.328], [3.977, 3.381, 17.349], [5.211, 8.887, 15.25], [6.031, 7.819, 15.511], [10.227, 5.924, 13.72], [10.341, 3.162, 17.469], [1.23, 3.296, 17.415], [9.056, 3.572, 14.996], [0.459, 1.148, 14.438], [6.798, 0.363, 15.684], [3.305, 3.307, 16.208], [1.798, 2.871, 18.595], [5.669, 10.172, 15.332], [7.878, 10.396, 16.472], [4.307, 8.821, 17.978], [8.243, 4.374, 15.723], [5.815, 6.559, 13.025]]}, "structure_after_r2SCAN": {"cell_angstrom": [10.5, 10.5, 29.0], "elements": "O O O O Si O O Si O O O Si O O Si O O Si O O O O O O O O O O Si O Si O Si O O Si O Si O O O O Si O Si O O Si O O Si Si Si O O Si O O O O O Si Si O Si Si O Si Si Si O O O O O O O O O O O Hf Hf O Hf Hf O O O O O O O O O O O O O Hf O Hf O Hf O O O Hf O O O O Hf O O O O O Hf O Hf O Hf Hf Hf Hf Hf Hf Hf Hf O O O Hf Hf O O Hf O O O Hf O Hf O B O O B O Ba O B O O B B O O O O B Ba", "tags": "1011110101001111001100110100100110001000100101010101011100000001010010011121111122212121112221212222221212111222111122121121111121221222222211121111111111111111111", "positions_angstrom": [[1.102, 2.079, 9.75], [8.316, 8.392, 5.482], [4.947, 1.938, 12.653], [3.457, 6.718, 15.97], [2.704, 3.441, 11.872], [1.291, 4.087, 11.337], [6.318, 6.711, 5.304], [4.619, 1.705, 11.103], [1.421, 1.264, 5.558], [5.943, 1.091, 10.304], [6.534, 1.057, 5.983], [5.37, 5.598, 5.996], [3.701, 0.446, 10.492], [4.207, 6.202, 10.052], [1.277, 9.152, 11.129], [2.218, 2.07, 12.651], [9.181, 1.003, 5.624], [1.27, 0.757, 8.855], [5.076, 8.804, 10.065], [10.223, 1.995, 11.961], [0.269, 9.429, 5.758], [5.67, 9.144, 5.79], [10.587, 8.076, 11.243], [3.146, 7.655, 8.532], [2.613, 5.385, 7.599], [8.367, 7.256, 12.263], [7.86, 4.992, 8.16], [8.038, 2.604, 7.34], [4.987, 3.416, 13.436], [3.978, 0.631, 5.759], [2.709, 4.539, 6.214], [9.207, 6.264, 9.969], [3.737, 7.854, 10.015], [3.137, 3.019, 6.512], [5.168, 0.045, 8.056], [8.206, 8.943, 8.383], [1.13, 9.925, 9.719], [0.126, 0.5, 6.141], [1.202, 4.577, 5.622], [2.591, 0.856, 7.928], [4.506, 8.665, 14.482], [9.595, 8.329, 7.804], [6.825, 8.054, 6.065], [3.607, 4.269, 12.894], [2.78, 1.459, 6.427], [3.731, 3.013, 10.649], [8.992, 4.563, 5.82], [9.053, 7.599, 10.885], [10.44, 6.802, 5.83], [7.81, 1.488, 14.858], [10.389, 5.257, 6.303], [3.111, 7.77, 14.789], [3.793, 6.082, 8.439], [2.415, 7.101, 13.554], [9.488, 3.683, 9.986], [0.85, 1.229, 12.854], [3.939, 5.173, 5.327], [8.042, 10.459, 7.817], [7.034, 8.044, 7.694], [0.086, 0.824, 7.754], [4.993, 6.322, 7.396], [9.786, 8.22, 6.189], [7.77, 4.099, 6.81], [8.277, 8.758, 9.983], [9.235, 4.966, 9.029], [5.016, 10.392, 9.641], [6.305, 4.276, 6.152], [5.329, 0.082, 6.433], [0.209, 2.974, 10.746], [7.97, 1.132, 6.705], [10.423, 5.112, 7.937], [2.691, 8.35, 11.112], [2.061, 8.863, 15.462], [5.17, -0.031, 19.765], [6.396, 6.828, 23.328], [10.648, 8.22, 18.238], [5.321, 3.138, 19.727], [2.578, 3.506, 16.101], [5.855, 5.742, 17.38], [8.482, 3.596, 16.63], [9.159, 1.577, 21.566], [2.439, 8.574, 22.955], [5.025, -0.175, 21.856], [7.729, 8.328, 17.908], [10.272, 3.327, 21.855], [6.376, 4.886, 19.194], [6.437, 5.071, 21.372], [7.877, 3.523, 19.443], [8.117, 5.74, 18.442], [2.71, 7.35, 18.982], [8.838, 6.823, 23.381], [3.586, -0.176, 23.379], [3.91, 5.075, 21.567], [4.668, 3.135, 14.986], [1.145, 6.826, 23.327], [10.493, 3.248, 19.788], [6.396, 3.324, 23.33], [1.188, 8.573, 21.37], [3.586, 3.324, 23.383], [2.438, 5.074, 22.955], [8.837, -0.176, 23.379], [7.691, 8.573, 22.956], [10.502, 10.25, 19.725], [2.439, 1.572, 22.955], [7.846, 10.165, 19.555], [1.187, 5.075, 21.369], [6.216, 1.263, 17.817], [1.722, 8.93, 19.403], [5.451, 6.822, 19.688], [3.909, 1.576, 21.566], [9.161, 8.574, 21.566], [9.158, 5.076, 21.565], [9.155, 9.792, 18.046], [9.121, 1.485, 18.186], [11.032, 0.408, 17.102], [3.553, 0.848, 16.586], [8.837, 3.326, 23.382], [6.437, 1.566, 21.373], [4.198, 6.911, 17.76], [1.186, 1.566, 21.371], [1.958, 0.228, 15.78], [9.644, 7.124, 16.39], [7.689, 1.573, 22.957], [7.57, 6.684, 16.613], [6.252, 8.833, 19.228], [9.503, 4.222, 18.343], [0.772, 1.556, 19.035], [9.473, 1.848, 15.92], [5.024, 3.326, 21.859], [7.221, 1.608, 19.394], [3.586, 6.824, 23.38], [6.437, 8.572, 21.372], [10.75, 5.8, 18.055], [10.275, -0.175, 21.854], [7.689, 5.074, 22.957], [3.909, 8.574, 21.566], [1.146, 3.326, 23.325], [5.024, 6.826, 21.856], [6.396, -0.174, 23.328], [1.145, -0.175, 23.327], [8.092, 5.408, 15.094], [4.286, 1.523, 18.334], [2.517, 0.203, 19.081], [10.275, 6.825, 21.854], [6.262, 4.263, 13.058], [10.382, 7.0, 17.537], [1.134, 10.202, 12.365], [4.608, 3.322, 17.327], [5.779, 8.867, 15.021], [6.546, 7.761, 15.258], [10.506, 6.296, 13.787], [10.99, 3.066, 17.18], [1.876, 3.192, 17.217], [9.629, 3.567, 14.645], [0.553, 1.136, 14.467], [7.483, 0.271, 15.343], [4.002, 3.337, 16.142], [2.4, 2.697, 18.395], [6.315, 10.124, 15.048], [8.552, 10.285, 16.148], [4.998, 8.63, 17.674], [8.685, 4.224, 15.359], [5.966, 6.6, 12.779]]}, "run_times": ["melt and quench of 2 cells with the learned potential PET-MAD, 64 runs (163 atoms): 2,264 to 5,945 s each on 4 vCPUs (AMD EPYC, Intel Xeon).", "r²SCAN relaxation, 128 runs (163 atoms): 100 to 1,123 s each on 16 vCPUs (AMD EPYC, Intel Xeon).", "HSE06 single point, 4 runs (163 atoms): 363 to 443 s each on 16 vCPUs (AMD EPYC)."]}